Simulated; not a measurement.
{"formula": "Rb3NbBr6", "space_group": "P2_1/c", "property": "relaxed structure and formation energy", "method": {"name": "r²SCAN+rVV10", "program": "dft"}, "notes": ["The hull is built from a list of measured and predicted phases of these elements, in the same method. Most of those were relaxed by a learned potential and then loosely by DFT, which in a few left the potential's cell as it was.", "In our tests the cohesive energies of 22 transition metals missed by 0.4 eV per atom on average, and a compound carries its elements' errors in proportion.", "A label such as Rb1 counts that element's sites, in the structure's order.", "The formation energy is relative to bcc Rb, bcc Nb and solid Br₂.", "Our list of phases has no other structure of this formula, so none was compared.", "Without a U, the gap in r²SCAN+rVV10 of a compound with moments on an open d shell can be several times too narrow.", "r²SCAN+rVV10 can choose the wrong magnetic order, or give one to a crystal that really has none."], "caution": "Some of these results are doubtful; see the notes after them.", "values": {"formation_energy_eV_per_atom": -1.601, "energy_above_hull_meV_per_atom": 44, "cohesive_energy_eV_per_atom": 3.42, "band_gap_eV": 0.63, "gap_is_direct": false, "least_direct_gap_eV": 0.67, "density_g_per_cm3": 3.84, "volume_Å3_per_atom": 35.87, "magnetic_order": "antiferromagnetic", "kind_of_order_is_decided_in_this_method": false, "net_moment_μB_per_formula_unit": 0.0, "dimensions_of_bonding": 3, "is_polar": false, "nearest_neighbours_Å": {"Nb–Br": 2.64, "Rb–Br": 3.27}, "neighbours": {"Rb1": "6 Br (2 at 3.27, 2 at 3.31 and 2 at 3.32 Å) [RbBr₆ octahedron, angles 85 to 95°]", "Rb2": "8 Br at 3.37 to 3.99 Å [1 more Br at 4.42 Å]", "Nb": "6 Br (2 at 2.64 and 4 at 2.66 Å) [NbBr₆ octahedron]", "Br1": "1 Nb at 2.64 Å and 3 Rb (1 at 3.27, 1 at 3.39 and 1 at 3.43 Å)", "Br2": "1 Nb at 2.66 Å and 4 Rb at 3.32 to 3.99 Å", "Br3": "1 Nb at 2.66 Å and 4 Rb at 3.31 to 3.81 Å"}, "lowest_mixture_of_other_formulas": [{"formula": "RbBr", "space_group": "Pm-3m", "share_of_atoms": 0.5, "formation_energy_eV_per_atom": -1.985, "structure_is_from": "the Materials Project"}, {"formula": "Nb3Br8", "space_group": "R-3m", "share_of_atoms": 0.275, "formation_energy_eV_per_atom": -1.123, "structure_is_from": "the Materials Project"}, {"formula": "Rb2NbBr6", "space_group": "I4/mmm", "share_of_atoms": 0.225, "formation_energy_eV_per_atom": -1.533, "structure_is_by_analogy": true}], "energy_above_that_mixture_meV_per_atom": 44}, "structure": {"cell": {"a": 7.52, "b": 8.43, "c": 13.545, "beta": 123.33}, "sites": [["Rb", "2a", 0, 0, 0], ["Rb", "4e", 0.298, 0.094, 0.7579], ["Nb", "2d", 0.5, 0, 0.5], ["Br", "4e", 0.1701, 0.0282, 0.2794], ["Br", "4e", 0.2536, 0.6567, 0.0513], ["Br", "4e", 0.4078, 0.2228, 0.0558]], "relaxed_in": "r²SCAN+rVV10", "before_relaxation": {"source": "a calculated one from the Alexandria database", "space_group": "P2_1/c", "cell": {"a": 8.01, "b": 8.406, "c": 13.88, "beta": 123.65}, "sites": [["Rb", "2a", 0, 0, 0], ["Rb", "4e", 0.2842, 0.079, 0.7575], ["Nb", "2d", 0.5, 0, 0.5], ["Br", "4e", 0.1764, 0.0269, 0.2845], ["Br", "4e", 0.285, 0.6692, 0.0573], ["Br", "4e", 0.3979, 0.2299, 0.0574]]}}, "notes_on_the_results": {"notes": ["DFT reaches this structure both by itself and after a learned potential has taken the relaxation's first steps. No distortion of lower symmetry was looked for, except any that an order of spins or orbitals brings, so the crystal may be unstable against one.", "The RbBr in the mixture lies 3 meV per atom below its usual form, which is in space group Fm-3m (COD 9009737).", "The magnetic order is undecided, since the lowest states are too close to rank with confidence. The spins lie 7.5 Å or more apart and hardly couple, so they would be paramagnetic at all but the lowest temperatures.", "The gap depends on the order: in r²SCAN+rVV10 and on the same k-points, another state, with a net moment of 2.0 μB per formula unit, has a gap that is 0.09 eV narrower.", "The band gap is indirect, from the zone-boundary point k = (0, 0.5, 0.5) to Γ. The least direct gap lies at Γ. Here k is in the reciprocal axes of the conventional cell."], "on_the_method": {"known_error": "On compounds with a large volume per atom in our tests, it missed measured formation enthalpies by 0.06 eV per atom and volumes by 1.7% on average. Its competing phases and elements may have used any of our builds. Put on one zero, their energies agreed within 0.13 meV per atom in nine of ten, but about one magnetic run in fifty ended in another state."}}, "run_times": {"relaxation_and_ground_state": ["The learned potential PET-MAD, first guess at the structure, which DFT may not use (20 atoms): 14 s on 4 vCPUs (AMD EPYC).", "r²SCAN+rVV10 single point, 14 runs: from 11 s (20 atoms, 24 k-points, light settings) to 46 s (20 atoms, 64 k-points, spin-polarised) on 16 vCPUs (Intel Xeon), summing to 6.9 min.", "r²SCAN+rVV10 relaxation, 5 runs (20 atoms, spin-polarised): from 27 s (18 k-points, 2 steps) to 55 s (60 k-points, 2 steps) on 16 vCPUs, summing to 3.1 min.", "r²SCAN+rVV10 single point with band energies, 2 runs (20 atoms, 60 k-points, spin-polarised): 49 s (bands at 36 k-points) and 2.2 min (bands at 134 k-points) on 16 vCPUs (Intel Xeon).", "Together these used 3.5 vCPU-hours."]}}